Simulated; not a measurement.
{"defect": "Si in place of Ta", "place": "2.7 Å from the electrode's outer plane at interface 1", "stack": "amorphous Ta₂O₅ between TiN(001) electrodes with 5.2 more O per nm²", "series": ["Si in place of the oxide's cation, in a stack of amorphous Ta₂O₅ between TiN(001) electrodes with 5.2 more O per nm², by its depth", "Impurities in place of the oxide's cation at interface 1, in a stack of amorphous Ta₂O₅ between TiN(001) electrodes with 5.2 more O per nm², by the element", "Si in place of the oxide's cation at the interface, for amorphous Ta₂O₅ between electrodes, by the electrode"], "model": "The clean cell has 282 atoms and an area of 116 Å², with sides of 10.8 and 10.8 Å. It repeats the electrode and the oxide with no vacuum, so it's a shorted capacitor with two interfaces, whose outer planes of metal are 21.3 Å apart. The electrode is 5 atomic planes of rock-salt TiN(001). It has r²SCAN's lattice. The oxide has 6 O atoms beyond its formula for each interface. So thin a glass lies partly in layers along the electrodes. The learned potential PET-MAD melted the oxide and cooled it over 19 ps to its bulk's density, with springs that kept the electrode whole and the layers from mixing. r²SCAN took the lowest of 3 such stacks, tried 28 local disturbances on it (none of the last round lowered it by over 0.06 eV), and relaxed its atoms and period. It is one model, and a real interface has many structures. A barrier comes from a straight line through the oxide's inner potentials, extended towards the metal, though in a glass they can bend. ", "method": "Plane-wave PAW DFT, with waves that fade out about a cutoff of 510 eV and end at 561, a shifted 2×2×1 k-mesh and 0.2 eV of Gaussian smearing, extrapolated to none. The meta-GGA r²SCAN relaxed all the atoms. The screened hybrid HSE06, the meta-GGA LAK and the GGA PBEsol are single points on its structures. Each functional's last run had a search for lower electronic states, and a free spin unless a note says otherwise. A hybrid gives the oxide the widest gap of these, and is the least suited to the metal. The learned potential PET-MAD relaxed 21 starts at this site. r²SCAN relaxed 3 of the resulting forms. Before r²SCAN's lowest form was chosen, another learned potential relaxed 64 distortions of the best so far, and r²SCAN relaxed 3 of the new forms that it gave. The lattice is the clean stack's. Every formation energy includes r²SCAN's step to a 4×4×1 mesh, which is −0.08 eV. The oxide's band edges are its bulk's in the same functional, lined up by the potential at its inner atoms. A glass's lie in the tails of its bands. The cell is neutral, so any charge on the defect comes from the electrodes, whose Fermi level sets it. Every value is for this cell's 8.6 × 10¹³ defects per cm², with no correction to a lone defect. Inside the oxide that density favours smaller charges, lowers a positive defect's levels and raises a negative one's. No value has vibrations or temperature.", "known_errors": "Against 10 measured barriers for electrons, in stacks with stoichiometric interfaces, HSE06 was 1.34 eV off on average (42% of their size), mostly too low. That failed our check, as it did no better between like cases than predicting no change. Against 8 measured barriers for electrons, in stacks with oxidised interfaces, HSE06 was 0.80 eV off on average (25% of their size), mostly too low. That failed our check, as it did no better between like cases than predicting no change. A defect's shift of the barrier had the measured sign in 9 of 9 cases in HSE06, as a median over sites, though 7 of those medians were under 0.1 eV. No formation energy or size of a shift was checked. Where this model's barriers differ from a real gate's, a defect inside the oxide can take another charge there, and its energy differs by about its charge times that. In r²SCAN, doubling the cell's area (at one k-point) lowered the formation energies of charged defects inside the oxide by 0.07 to 0.21 eV in HfO₂ (four cases, averaging 3.5% of their mean size) and by 0.4 to 0.5 eV in SiO₂ (three, 23%). It moved two in amorphous Al₂O₃ by −0.1 and +0.7 eV, the second of which had rebuilt the small cell's glass, and two at an interface by up to 0.06 eV. A harder search, from other random starts, agreed within 0.02 eV in 22 of 23 sampled cases, and lowered one O vacancy in a glass by 1.4 eV (23%). Both used only PET-MAD. Further starts from another learned potential lowered 5 of 50 cases by over 0.1 eV, by a median of 0.4 eV (19%) and up to 4.8, and the method says whether this case had those. No search annealed, so a lower form can still be missed, above all in a glass.", "conventions": "A formation energy exchanges atoms with Si and bcc Ta. A solid element has its r²SCAN structure and no spin, and a hybrid's energy for a metal is a doubtful zero. Edges and peaks count from the Fermi level, and the near atoms' places from the defect, with z rising through the oxide from interface 1 to 2. The barrier runs from the Fermi level to the oxide's conduction edge. The bands' shift fades towards a far electrode because the two are shorted. The barrier's shift follows that of the bands back to the nearer interface, and a positive one raises the electrode's effective work function. A peak is one in the density of Kohn–Sham states on the oxide's atoms near the defect, between −5 and +2.8 eV, and isn't a charge transition level. An orbital of both spins that lay wholly on those atoms would count as two states.", "the_site_in_the_clean_stack_in_r²SCAN": [{"atom": "Ta168", "bonds_angstrom": ["O 1.86", "O 1.97", "O 2.02", "O 2.02", "O 2.06", "O 2.08", "N 2.81"], "bader_charge": 3.0}], "formation_energy_eV": {"HSE06": 1.7, "LAK": 2.05, "r²SCAN": 1.84, "PBEsol": 1.7}, "electron_barrier_of_the_clean_interface_eV": {"HSE06": 1.35, "LAK": 1.17, "r²SCAN": 1.09, "PBEsol": 0.96}, "shift_of_that_barrier_eV": {"HSE06": -0.16, "LAK": -0.15, "r²SCAN": -0.16, "PBEsol": -0.17}, "agreement_of_the_functionals": {"formation_energy": "the same sign in all, with a spread of 0.35 eV, or 19% of its mean size", "shift_of_the_barrier": "the same sign in all, with a spread of 0.02 eV, or 13% of its mean size"}, "relaxed_structure": {"r²SCAN": {"bonds_angstrom": {"Si283": {"O189": 1.65, "O164": 1.73, "O273": 1.74, "O257": 1.75, "O261": 1.79}}, "largest_move_of_a_host_atom_angstrom": {"within 5 Å": 0.73, "beyond": 0.27}, "near_atoms_angstrom": {"Si283": [0.0, 0.0, 0.0], "O189": [0.14, -1.34, -0.94], "O164": [1.22, 1.03, -0.68], "O273": [-1.46, 0.53, -0.79], "O257": [-0.85, -0.12, 1.53], "O261": [1.29, -0.63, 1.06], "Ta254": [0.36, -1.5, 2.58], "Ti123": [0.37, -1.32, -2.71], "N112": [-0.03, 0.88, -2.95], "O250": [-0.46, 3.09, -0.73], "Ti124": [-2.0, 0.47, -2.48], "Ti116": [1.85, 1.24, -2.37], "O274": [-0.64, -2.82, 1.62], "Ta237": [3.23, -1.28, 0.67], "O169": [-2.61, 1.85, 1.54], "Ta167": [-2.77, 0.13, 2.38], "O205": [0.34, 2.78, 2.4]}}}, "other_minima_without_the_electronic_search": {"r²SCAN": [{"eV_higher": 0.19, "bonded_to": "five O"}, {"eV_higher": 0.37, "bonded_to": "four O"}, {"eV_higher": 0.51, "bonded_to": "four O"}, {"eV_higher": 0.61, "bonded_to": "four O"}]}, "electrons": {"HSE06": {"oxide_edges_nearest_the_defect_in_the_clean_stack_eV": {"valence": -3.4, "conduction": 1.38}, "those_edges_as_the_layer_of_defects_shifts_them_eV": {"valence": -3.38, "conduction": 1.4}, "peaks_that_it_adds_in_that_gap": "none found", "bader_electrons_gained_by_the_electrode": -0.5, "bader_charges": {"Si283": 3.3, "O189": -1.35, "O164": -1.34, "O273": -1.3, "O257": -1.43, "O261": -1.36}, "their_changes_from_the_clean_stack": {"O189": -0.24, "O164": -0.19, "O273": -0.16, "O257": -0.16, "O261": -0.12}, "spin_on_the_near_atoms_muB": 0.0, "shift_of_the_oxide's_bands_eV_by_distance_from_that_interface": {"5 Å": 0.02, "8 Å": -0.11, "11 Å": -0.1, "14 Å": -0.09, "17 Å": -0.04}}, "LAK": {"oxide_edges_nearest_the_defect_in_the_clean_stack_eV": {"valence": -2.72, "conduction": 1.2}, "those_edges_as_the_layer_of_defects_shifts_them_eV": {"valence": -2.7, "conduction": 1.22}, "peaks_that_it_adds_in_that_gap": "none found", "bader_electrons_gained_by_the_electrode": -0.5, "bader_charges": {"Si283": 3.35, "O189": -1.36, "O164": -1.35, "O273": -1.3, "O257": -1.44, "O261": -1.36}, "their_changes_from_the_clean_stack": {"O189": -0.24, "O164": -0.2, "O273": -0.17, "O257": -0.16, "O261": -0.12}, "spin_on_the_near_atoms_muB": 0.0, "shift_of_the_oxide's_bands_eV_by_distance_from_that_interface": {"5 Å": 0.02, "8 Å": -0.11, "11 Å": -0.1, "14 Å": -0.09, "17 Å": -0.04}}, "r²SCAN": {"oxide_edges_nearest_the_defect_in_the_clean_stack_eV": {"valence": -2.61, "conduction": 1.12}, "those_edges_as_the_layer_of_defects_shifts_them_eV": {"valence": -2.6, "conduction": 1.12}, "peaks_that_it_adds_in_that_gap": "none found", "bader_electrons_gained_by_the_electrode": -0.48, "bader_charges": {"Si283": 3.32, "O189": -1.34, "O164": -1.33, "O273": -1.28, "O257": -1.41, "O261": -1.34}, "their_changes_from_the_clean_stack": {"O189": -0.25, "O164": -0.21, "O273": -0.18, "O257": -0.17, "O261": -0.13}, "spin_on_the_near_atoms_muB": 0.0, "shift_of_the_oxide's_bands_eV_by_distance_from_that_interface": {"5 Å": 0.01, "8 Å": -0.11, "11 Å": -0.11, "14 Å": -0.09, "17 Å": -0.04}}, "PBEsol": {"oxide_edges_nearest_the_defect_in_the_clean_stack_eV": {"valence": -2.28, "conduction": 0.98}, "those_edges_as_the_layer_of_defects_shifts_them_eV": {"valence": -2.28, "conduction": 0.97}, "peaks_that_it_adds_in_that_gap": "none found", "bader_electrons_gained_by_the_electrode": -0.45, "bader_charges": {"Si283": 3.22, "O189": -1.28, "O164": -1.27, "O273": -1.23, "O257": -1.36, "O261": -1.29}, "their_changes_from_the_clean_stack": {"O189": -0.25, "O164": -0.21, "O273": -0.18, "O257": -0.17, "O261": -0.13}, "spin_on_the_near_atoms_muB": 0.0, "shift_of_the_oxide's_bands_eV_by_distance_from_that_interface": {"5 Å": -0.01, "8 Å": -0.12, "11 Å": -0.11, "14 Å": -0.09, "17 Å": -0.04}}}, "run_times": ["search of the defect's forms with the learned potential PET-MAD (282 atoms): 258 s on 16 vCPUs (Intel Xeon).", "relaxation with r²SCAN, 8 runs (282 atoms): 140 to 1,770 s each on 16 vCPUs (AMD EPYC, AMD EPYC 9755, AMD EPYC 9R45, Intel Xeon 6975P-C).", "single point with r²SCAN, 4 runs (282 atoms): 389 to 2,011 s each on 32 vCPUs (AMD EPYC, Intel Xeon).", "relaxations with a learned potential, and not DFT (282 atoms): 14 s on one shared H100.", "single point with HSE06 (282 atoms): 228 s on one H200.", "run in the DFT code that needed a larger machine (282 atoms): 3,187 s on 60 vCPUs (Intel Xeon).", "single point with HSE06 (282 atoms): 227 s on one H100.", "single point with LAK, 2 runs (282 atoms): 669 to 2,541 s each on 32 vCPUs (AMD EPYC, AMD EPYC 9755).", "single point with PBEsol, 2 runs (282 atoms): 450 to 1,053 s each on 32 vCPUs (AMD EPYC, Intel Xeon)."]}